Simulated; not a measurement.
{"material": "Hf0.5Zr0.5O2 with Al on 6.25% of the cation sites and compensating vacancies on 1.56% of the O sites, as a (001) film at +1% biaxial strain", "wanted": "its permittivity, stiffness and piezoelectric constants", "series": ["Hf0.5Zr0.5O2 with 2 Al on cation sites and 1 anion vacancy, in a cell of 32 formula units, as a (001) film: the strain changes", "Fluorite oxides with 2 Al on cation sites and 1 anion vacancy, in a cell of 32 formula units, as a (001) film at +1% strain: the host changes", "Hf0.5Zr0.5O2 with 2 X on cation sites and 1 anion vacancy, in a cell of 32 formula units, as a (001) film at +1% strain: the element X changes"], "method": "Plane-wave PAW DFT in our DFT code, at 0 K, in a neutral periodic cell of 32 formula units, Hf15Zr15Al2O63, with a smooth cutoff centred at 570 eV (510 in HSE06). Structures were searched with the learned potential PET-MAD, and relaxed on the forces of r²SCAN+rVV10. The cations are in one fixed quasi-random arrangement. Vacancies and guest anions are on the lowest sites that a search of each stress-free phase found. The search for the tetragonal phase leans against forms in which Hf and Zr lose their eighth bond, so such a form can lie lower. The film is a bulk cell with no surfaces, whose plane is held at this strain from the same composition's stress-free polar phase (positive is tensile). It can stretch and shear out of that plane. The other phases are clamped to that plane, each in the lowest of the orientations that fit it best. One that wasn't found may last in an orientation that fits less well. Values in r²SCAN, PBEsol and LDA are each relaxed again in that functional, on its own lattice. Gaps are between the last filled and the first empty level on four k-points that include Γ, after a search for lower electronic states, and HSE06's are on the r²SCAN+rVV10 structures. Optical permittivities and Born charges are by perturbation theory, on k-points that our DFT code refines. The ions' harmonic response, the stiffness and the Berry phases are by finite differences on the k-point (¼, ¼, ¼).", "definitions": "Permittivities are relative and at fixed strain, stiffnesses are at fixed field, and piezoelectric constants are the proper ones. All are those of one domain, with no part from moving walls, hopping defects or a change of phase. Axes 1, 2 and 3 are x, y and z, which lie along or near each cell's a, b and c. In the polar phase a is the long axis, and c points along the polarisation as counted from the fluorite structure. The tetragonal phase has a cell like the fluorite's, and its fourfold axis is that of its largest shift, which is usually a. d33f is along the normal of the film, with the plane across it clamped. A mean is a third of the trace. Stiffnesses are the slopes of the stress in the strained state, and C13 is that of σ3. The effective polar frequency is that at which one vibration with all the Born charges' strength would give the ions' part of the permittivity. The shifts are means along axis 3, for a field or a strain along it, and linearity is tested only there. Coordinations are Hoppe's effective ones.", "known_errors": ["Mean errors of r²SCAN+rVV10 against measurements at room temperature, with marks that were set beforehand: monoclinic and polar fluorites' static permittivity, 17% on 4 values (mark 25%); bulk yttria-stabilised zirconia's static permittivity, 21% on 4 values (mark 20%) and 44% on 1 change with doping, which misses; doped tetragonal and cubic films' static permittivity, 41% on 6 values (mark 25%), which misses; yttria-stabilised zirconia's optical permittivity, 9% on 1 value (mark 10%).", "For HfO2 and its alloys alone, the sizes were off by these amounts: static permittivity −31 to +145% (8 values).", "For ZrO2 and its alloys alone, the sizes were off by these amounts: static permittivity −11 to +27% (6 values); optical permittivity +9% (1 value).", "Laboratories differ by up to about half on these permittivities. Stiffnesses, piezoelectric constants, strained films and uncompensated vacancies weren't checked against measurements.", "Against denser k-meshes, in one or two doped cells, the semilocal permittivities, stiffnesses and e33 moved by 0.2% at most, and the shears' e by under 2%, but the one k-point splits tetragonal HfO2's two equal principal values by up to 6%.", "In 16 polar cells VASP, along our DFT code's patterns of shifts, differed on average by 2.9% in the ions' part of ε33, 3.7% in e33 and 0.6% in C33.", "In 3 doped hafnias, the standard deviation between two or three quasi-random arrangements was 0 to 2% in the monoclinic phase's mean static permittivity, 1 to 5% in the polar one's, 18 to 39% in the tetragonal one's and 7 to 43% in e33.", "In 5 doped zirconias, the standard deviation between two or three quasi-random arrangements was 0 to 1% in the monoclinic phase's mean static permittivity, 1 to 10% in the polar one's, 2 to 7% in the tetragonal one's and 3 to 32% in e33."], "doubts": ["Some of these results are doubtful; see the notes after them."], "phases": {"polar orthorhombic (Pca2₁)": {"mean_static_permittivity": {"r²SCAN+rVV10": 25.9, "r²SCAN": 26.8, "PBEsol": 27.1, "LDA": 26.4}, "static_permittivity_normal_to_the_film": {"r²SCAN+rVV10": 29.6, "r²SCAN": 30.3, "PBEsol": 30.3, "LDA": 30.8}, "static_permittivity_11_22_33": {"r²SCAN+rVV10": [20.5, 27.7, 29.6], "r²SCAN": [20.9, 29.4, 30.3], "PBEsol": [21.8, 29.3, 30.3], "LDA": [21.2, 27.1, 30.8]}, "mean_optical_permittivity": {"r²SCAN+rVV10": 4.78, "r²SCAN": 4.75, "PBEsol": 5.2, "LDA": 5.21}, "e33_C_per_m2": {"r²SCAN+rVV10": -1.48, "r²SCAN": -1.43, "PBEsol": -1.48, "LDA": -1.8}, "e31_C_per_m2": {"r²SCAN+rVV10": -1.98, "r²SCAN": -2.39, "PBEsol": -1.95, "LDA": -1.76}, "e32_C_per_m2": {"r²SCAN+rVV10": -1.59, "r²SCAN": -1.59, "PBEsol": -1.59, "LDA": -1.69}, "e15_C_per_m2": {"r²SCAN+rVV10": -0.34, "r²SCAN": -0.44, "PBEsol": -0.37, "LDA": -0.37}, "e24_C_per_m2": {"r²SCAN+rVV10": 0.89, "r²SCAN": 0.85, "PBEsol": 0.94, "LDA": 0.93}, "d33f_pm_per_V": {"r²SCAN+rVV10": -3.92, "r²SCAN": -3.79, "PBEsol": -4.17, "LDA": -5.38}, "C11_C22_C33_GPa": {"r²SCAN+rVV10": [284, 378, 383], "r²SCAN": [250, 372, 378], "PBEsol": [278, 361, 366], "LDA": [310, 382, 378]}, "C23_C13_C12_GPa": {"r²SCAN+rVV10": [126, 89, 102], "r²SCAN": [124, 76, 89], "PBEsol": [122, 89, 101], "LDA": [128, 100, 117]}, "C44_C55_C66_GPa": {"r²SCAN+rVV10": [73, 54, 91], "r²SCAN": [72, 44, 85], "PBEsol": [66, 50, 86], "LDA": [67, 51, 97]}, "gap_eV": {"r²SCAN+rVV10": 3.98, "r²SCAN": 4.01, "PBEsol": 3.55, "LDA": 3.56, "HSE06": 5.11}, "lattice_constants_A": {"r²SCAN+rVV10": [5.293, 5.069, 5.023], "r²SCAN": [5.313, 5.08, 5.038], "PBEsol": [5.283, 5.065, 5.016], "LDA": [5.23, 5.027, 4.972]}, "what_explains_them_in_r²SCAN+rVV10": {"angles_deg": [90.2, 90.1, 90.0], "volume_per_cation_site_A3": 33.69, "density_g_per_cm3": 7.867, "by_element": {"Al": {"coordination": 4.9, "bond_A": 1.898, "bader_charge_e": 2.59, "mean_born_charge_e": 3.35, "shift_against_O_pm_per_MV_per_cm": 0.88, "shift_against_O_pm_per_percent_of_strain": -1.21}, "Hf": {"coordination": 6.5, "bond_A": 2.129, "bader_charge_e": 2.73, "mean_born_charge_e": 5.2, "shift_against_O_pm_per_MV_per_cm": 1.11, "shift_against_O_pm_per_percent_of_strain": -0.98}, "Zr": {"coordination": 6.4, "bond_A": 2.139, "bader_charge_e": 2.69, "mean_born_charge_e": 5.28, "shift_against_O_pm_per_MV_per_cm": 1.07, "shift_against_O_pm_per_percent_of_strain": -1.1}, "O": {"coordination": 3.2, "bond_A": 2.117, "bader_charge_e": -1.37, "mean_born_charge_e": -2.6}}, "mean_stress_in_the_plane_GPa": 4.0, "anions'_mean_polar_shift_A": 0.225, "vacancies'_and_guest_anions'_sites": [{"what": "anion vacancy", "bonded_sites": ["Al", "Zr", "Zr"], "nearest_dopant_A": 2.1}], "effective_polar_frequency_per_cm": 281, "ions'_part_of_the_permittivity_33": {"linear": 24.8, "between fields of ±1 MV/cm": 24.9}, "with_the_ions_clamped": {"e33_C_per_m2": 0.53, "C33_GPa": 436}, "ions'_part_of_e33_C_per_m2": {"linear": -2.01, "between strains of ±0.5%": -2.01}}}, "tetragonal (P4₂/nmc)": {"orientation": "It has its fourfold axis in the film's plane.", "mean_static_permittivity": {"r²SCAN+rVV10": 26.8, "PBEsol": 26.6, "LDA": 26.3}, "static_permittivity_normal_to_the_film": {"r²SCAN+rVV10": 32.4, "PBEsol": 32.0, "LDA": 30.4}, "static_permittivity's_principal_values": {"r²SCAN+rVV10": [17.8, 29.1, 33.5], "PBEsol": [18.7, 27.5, 33.6], "LDA": [18.9, 28.6, 31.4]}, "mean_optical_permittivity": {"r²SCAN+rVV10": 4.71, "PBEsol": 5.09, "LDA": 5.13}, "gap_eV": {"r²SCAN+rVV10": 4.49, "PBEsol": 4.02, "LDA": 3.99, "HSE06": 5.64}, "lattice_constants_A": {"r²SCAN+rVV10": [5.293, 5.069, 5.052], "PBEsol": [5.283, 5.065, 5.055], "LDA": [5.23, 5.027, 5.002]}, "share_of_Hf_and_Zr_with_eight_bonds_of_those_that_vacancies_allow": {"r²SCAN+rVV10": 0.42, "PBEsol": 0.3, "LDA": 0.42}, "no_value": {"r²SCAN": "It distorted past our own limits for counting it as that phase. It ended 0.51 Å rms from the pure tetragonal phase, with 4 atoms over 0.7 Å from its sites, and 18% of the way to the antipolar phase."}, "what_explains_them_in_r²SCAN+rVV10": {"angles_deg": [89.1, 87.6, 90.0], "volume_per_cation_site_A3": 33.85, "density_g_per_cm3": 7.83, "by_element": {"Al": {"coordination": 4.0, "bond_A": 1.815, "bader_charge_e": 2.59, "mean_born_charge_e": 3.27, "shift_against_O_pm_per_MV_per_cm": 0.79}, "Hf": {"coordination": 6.1, "bond_A": 2.107, "bader_charge_e": 2.72, "mean_born_charge_e": 5.1, "shift_against_O_pm_per_MV_per_cm": 1.15}, "Zr": {"coordination": 6.5, "bond_A": 2.146, "bader_charge_e": 2.69, "mean_born_charge_e": 5.26, "shift_against_O_pm_per_MV_per_cm": 1.25}, "O": {"coordination": 3.1, "bond_A": 2.102, "bader_charge_e": -1.37, "mean_born_charge_e": -2.57}}, "mean_stress_in_the_plane_GPa": 2.1, "anions'_mean_tetragonal_shift_along_a_b_c_A": [0.34, 0.01, 0.03], "vacancies'_and_guest_anions'_sites": [{"what": "anion vacancy", "bonded_sites": ["Al", "Hf", "Hf", "Hf"], "nearest_dopant_A": 2.4}], "effective_polar_frequency_per_cm": 270, "ions'_part_of_the_permittivity_33": {"linear": 27.6, "between fields of ±1 MV/cm": 27.8}}}, "monoclinic (P2₁/c)": {"orientation": "It has its long axis (when stress-free) in the film's plane and its twofold axis in the film's plane.", "mean_static_permittivity": {"r²SCAN+rVV10": 17.8, "r²SCAN": 18.1, "PBEsol": 18.6, "LDA": 17.8}, "static_permittivity_normal_to_the_film": {"r²SCAN+rVV10": 20.6, "r²SCAN": 20.9, "PBEsol": 21.5, "LDA": 20.5}, "static_permittivity's_principal_values": {"r²SCAN+rVV10": [15.0, 17.7, 20.7], "r²SCAN": [15.3, 18.0, 21.1], "PBEsol": [15.7, 18.5, 21.6], "LDA": [15.0, 17.9, 20.6]}, "mean_optical_permittivity": {"r²SCAN+rVV10": 4.6, "r²SCAN": 4.58, "PBEsol": 5.0, "LDA": 5.01}, "gap_eV": {"r²SCAN+rVV10": 4.29, "r²SCAN": 4.33, "PBEsol": 3.74, "LDA": 3.7, "HSE06": 5.41}, "lattice_constants_A": {"r²SCAN+rVV10": [5.293, 5.069, 5.156], "r²SCAN": [5.313, 5.08, 5.168], "PBEsol": [5.283, 5.065, 5.154], "LDA": [5.23, 5.027, 5.112]}, "what_explains_them_in_r²SCAN+rVV10": {"angles_deg": [90.1, 99.4, 90.0], "volume_per_cation_site_A3": 34.12, "density_g_per_cm3": 7.768, "by_element": {"Al": {"coordination": 5.2, "bond_A": 1.914, "bader_charge_e": 2.59, "mean_born_charge_e": 3.33, "shift_against_O_pm_per_MV_per_cm": 0.47}, "Hf": {"coordination": 6.6, "bond_A": 2.116, "bader_charge_e": 2.72, "mean_born_charge_e": 5.12, "shift_against_O_pm_per_MV_per_cm": 0.6}, "Zr": {"coordination": 6.5, "bond_A": 2.122, "bader_charge_e": 2.68, "mean_born_charge_e": 5.22, "shift_against_O_pm_per_MV_per_cm": 0.62}, "O": {"coordination": 3.3, "bond_A": 2.106, "bader_charge_e": -1.37, "mean_born_charge_e": -2.57}}, "mean_stress_in_the_plane_GPa": -3.5, "vacancies'_and_guest_anions'_sites": [{"what": "anion vacancy", "bonded_sites": ["Al", "Hf", "Zr"], "nearest_dopant_A": 2.1}], "effective_polar_frequency_per_cm": 353, "ions'_part_of_the_permittivity_33": {"linear": 15.8, "between fields of ±1 MV/cm": 15.8}}}}, "changes": {"from": "Hf0.5Zr0.5O2 with Al on 6.25% of the cation sites and compensating vacancies on 1.56% of the O sites, as a (001) film at 0% biaxial strain", "the polar phase's static permittivity normal to the film": {"r²SCAN+rVV10": -0.5, "r²SCAN": 0.2, "PBEsol": -1.1, "LDA": 2.2, "methods_agree_on_the_sign": "no"}, "the polar phase's e33, in C/m²": {"r²SCAN+rVV10": -0.11, "r²SCAN": -0.3, "PBEsol": -0.1, "LDA": -0.51, "methods_agree_on_the_sign": "yes"}, "the polar phase's d33 with its plane clamped, in pm/V": {"r²SCAN+rVV10": -0.2, "r²SCAN": -0.87, "PBEsol": -0.09, "LDA": -2.09, "methods_agree_on_the_sign": "yes"}, "the tetragonal phase's static permittivity normal to the film, with its fourfold axis in the film's plane": {"r²SCAN+rVV10": -17.5, "PBEsol": -1.1, "LDA": -20.2, "methods_agree_on_the_sign": "yes", "note": "In at least one method the other case's tetragonal cell is far from its pure phase."}}, "r²SCAN+rVV10_structure_of_the_polar_phase": {"cell_A": [[10.585, 0.0, 0.0], [0.0, 10.138, 0.0], [-0.019, -0.043, 10.046]], "fractional_positions": {"Al": "0.0003 0.0005 0.9921; 0.7815 0.5036 0.7299", "Hf": "0.9853 0.9935 0.5004; 0.0164 0.7682 0.2420; 0.9878 0.4967 0.4979; 0.0038 0.2525 0.7507; 0.7355 0.7565 0.5013; 0.7390 0.2663 0.5129; 0.5128 0.7485 0.7467; 0.5194 0.7526 0.2483; 0.4739 0.4887 0.0048; 0.4855 0.4925 0.5042; 0.5099 0.2563 0.7489; 0.2715 0.9919 0.2515; 0.2361 0.7566 0.0016; 0.2325 0.7593 0.5011; 0.2284 0.2519 0.0020", "Zr": "0.0118 0.7618 0.7561; 0.9776 0.4929 0.9951; 0.0172 0.2535 0.2506; 0.7647 0.9904 0.7557; 0.7598 0.9881 0.2552; 0.7325 0.7400 0.9806; 0.7676 0.4918 0.2558; 0.7267 0.2745 0.9862; 0.4924 0.9903 0.0015; 0.4865 0.9911 0.5043; 0.5225 0.2571 0.2575; 0.2635 0.9913 0.7565; 0.2579 0.4935 0.7500; 0.2635 0.4902 0.2552; 0.2360 0.2572 0.5041", "O": "0.8598 0.8537 0.8714; 0.8862 0.8614 0.6213; 0.8623 0.8541 0.3696; 0.9074 0.9150 0.1203; 0.9247 0.5961 0.8197; 0.8189 0.5936 0.5716; 0.9357 0.5953 0.3201; 0.8179 0.5932 0.0803; 0.8402 0.3786 0.8623; 0.8906 0.3667 0.6249; 0.8665 0.3585 0.3763; 0.8816 0.3428 0.1167; 0.9169 0.1054 0.8680; 0.8291 0.1055 0.5961; 0.9270 0.0955 0.3304; 0.6090 0.8806 0.8712; 0.6378 0.8938 0.6240; 0.6152 0.8919 0.3726; 0.6519 0.8775 0.1211; 0.6798 0.6378 0.8110; 0.5660 0.6626 0.5662; 0.6827 0.6560 0.3253; 0.5644 0.6522 0.0701; 0.5872 0.3722 0.8913; 0.6457 0.4000 0.6430; 0.6174 0.3918 0.3857; 0.6329 0.3943 0.1311; 0.6719 0.1493 0.8299; 0.5723 0.1617 0.5758; 0.6878 0.1567 0.3376; 0.6058 0.1356 0.0934; 0.3614 0.8555 0.8774; 0.3855 0.8555 0.6272; 0.3649 0.8557 0.3762; 0.3993 0.8595 0.1260; 0.4267 0.5903 0.8255; 0.3185 0.5929 0.5720; 0.4344 0.5886 0.3224; 0.3119 0.5901 0.0769; 0.3459 0.3594 0.8772; 0.3872 0.3602 0.6280; 0.3674 0.3566 0.3797; 0.3858 0.3498 0.1279; 0.4292 0.0940 0.8303; 0.3226 0.0935 0.5793; 0.4363 0.0915 0.3265; 0.3269 0.0934 0.0758; 0.1070 0.9007 0.8887; 0.1356 0.8937 0.6298; 0.1127 0.8948 0.3789; 0.1565 0.8779 0.1369; 0.1772 0.6602 0.8260; 0.0700 0.6588 0.5764; 0.1794 0.6590 0.3243; 0.0597 0.6625 0.0674; 0.0973 0.3848 0.8740; 0.1347 0.3907 0.6254; 0.1159 0.3916 0.3761; 0.1338 0.3886 0.1241; 0.1738 0.1560 0.8246; 0.0694 0.1543 0.5796; 0.1835 0.1554 0.3272; 0.0693 0.1408 0.0795"}}, "notes_on_the_results": {"doubts": ["In every method the tetragonal cell has distorted with the cell's own period, and only 30 to 42% of the Hf and Zr that could have eight bonds keep them. That can halve its permittivity."]}, "run_times": ["one phase's search with PET-MAD, and its r²SCAN+rVV10 relaxations in our DFT code, 3 runs (95 atoms): 912 to 1,065 s each on 4 vCPUs (AMD EPYC).", "one phase's search with PET-MAD, and its r²SCAN+rVV10 relaxations in our DFT code, 3 runs (95 atoms): 923 to 1,369 s each on 8 vCPUs (AMD EPYC).", "one phase's r²SCAN+rVV10 relaxations in our DFT code as a clamped film, with starts and steps from PET-MAD, 3 runs (95 atoms): 120 to 292 s each on 8 vCPUs (AMD EPYC).", "r²SCAN+rVV10 relaxations and responses to fields and strains, for 3 phases, in our DFT code (95 atoms): 2,636 s on 16 vCPUs (AMD EPYC).", "the phases relaxed again in r²SCAN, in our DFT code, with steps from PET-MAD (95 atoms): 466 s on 8 vCPUs (AMD EPYC).", "r²SCAN relaxations and responses to fields and strains, for 2 phases, in our DFT code (95 atoms): 925 s on 16 vCPUs (AMD EPYC).", "the phases relaxed again in PBEsol, in our DFT code, with steps from PET-MAD (95 atoms): 154 s on 8 vCPUs (AMD EPYC).", "PBEsol relaxations and responses to fields and strains, for 3 phases, in our DFT code (95 atoms): 1,988 s on 16 vCPUs (Intel Xeon).", "the phases relaxed again in LDA, in our DFT code, with steps from PET-MAD (95 atoms): 163 s on 8 vCPUs (AMD EPYC).", "LDA relaxations and responses to fields and strains, for 3 phases, in our DFT code (95 atoms): 814 s on 16 vCPUs (AMD EPYC).", "HSE06 single points in our DFT code, with a search for lower electronic states (95 atoms): 27 s on one H200."]}